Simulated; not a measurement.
{"series": "V adatoms on faces of Ta", "what_changes": "the face", "about": "These values are gathered from the members' own records, and the series may have further members that aren't given here. A pair of members is compared in the methods that have both. The methods disagree on it if two put it in opposite orders, each by more than any stated margin, and it's otherwise too close to tell if one is within that margin. Signs are counted likewise. A percentage is null where the mean size is within the margin. Agreement between methods doesn't show that they're right.", "quantities": [{"quantity": "barrier for hopping, in the easiest direction, in eV", "methods_and_checks": ["Plane-wave PAW in the DFT code. Sites and paths were searched on a learned potential that was corrected to each member's first method, and were converged in every semilocal one, while any hybrid's values are single points. A barrier for hopping is the highest saddle on the lowest route that was found from the adatom's lowest site to a copy of it, less that site's energy. On flat faces, mostly of metals, r²SCAN+rVV10's barriers have a median error of 26% against 87 measurements, which misses our mark of 20%."], "members": [{"member": "Ta(100)", "note": "Its own record lists a doubt.", "r²SCAN+rVV10": 0.829, "PBEsol": 0.725, "RPBE": 0.782}, {"member": "Ta(110)", "r²SCAN+rVV10": 0.274, "PBEsol": 0.377, "RPBE": 0.328}], "agreement": {"margin": 0.02, "all methods": {"on_each_member's_sign": {"agree": 2, "disagree": 0}, "on_each_pair's_order": {"agree": 1, "disagree": 0}}, "PBEsol against r²SCAN+rVV10": {"on_each_member's_sign": {"agree": 2, "disagree": 0}, "on_each_pair's_order": {"agree": 1, "disagree": 0}, "mean_difference": -0.0005, "mean_absolute_difference_as_percent_of_the_mean_size": 18.8, "mean_absolute_difference_in_changes_between_members_as_percent_of_their_mean_size": 37.3}, "RPBE against r²SCAN+rVV10": {"on_each_member's_sign": {"agree": 2, "disagree": 0}, "on_each_pair's_order": {"agree": 1, "disagree": 0}, "mean_difference": 0.0035, "mean_absolute_difference_as_percent_of_the_mean_size": 9.2, "mean_absolute_difference_in_changes_between_members_as_percent_of_their_mean_size": 18.2}}}, {"quantity": "adsorption energy, in eV", "methods_and_checks": ["Plane-wave PAW in the DFT code. Sites and paths were searched on a learned potential that was corrected to each member's first method, and were converged in every semilocal one, while any hybrid's values are single points. An adsorption energy is from the clean slab and the free atom, and is negative where the atom binds. Against 26 measured adsorption energies of metal atoms, nearly all on metals, r²SCAN+rVV10's median error is 26% (0.53 eV; always guessing the measured median gives 15%), and it binds too strongly in 21. That misses our mark of 10%."], "members": [{"member": "Ta(100)", "note": "Its own record lists a doubt.", "r²SCAN+rVV10": -4.405, "PBEsol": -5.3, "RPBE": -4.264}, {"member": "Ta(110)", "r²SCAN+rVV10": -4.447, "PBEsol": -4.989, "RPBE": -4.175}], "agreement": {"margin": 0.02, "all methods": {"on_each_member's_sign": {"agree": 2, "disagree": 0}, "on_each_pair's_order": {"agree": 0, "disagree": 1}}, "PBEsol against r²SCAN+rVV10": {"on_each_member's_sign": {"agree": 2, "disagree": 0}, "on_each_pair's_order": {"agree": 0, "disagree": 1}, "mean_difference": -0.718, "mean_absolute_difference_as_percent_of_the_mean_size": 16.2, "mean_absolute_difference_in_changes_between_members_as_percent_of_their_mean_size": 840.5}, "RPBE against r²SCAN+rVV10": {"on_each_member's_sign": {"agree": 2, "disagree": 0}, "on_each_pair's_order": {"agree": 0, "disagree": 1}, "mean_difference": 0.207, "mean_absolute_difference_as_percent_of_the_mean_size": 4.7, "mean_absolute_difference_in_changes_between_members_as_percent_of_their_mean_size": 311.9}}}]}